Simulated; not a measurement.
{"material": "amorphous SiO₂/largely crystalline HfO₂ with an oxide layer of 50% C and 50% Ca", "family": "dipole layers between amorphous silica and largely crystalline hafnia", "design": {"dopant": "C", "codopant": "Ca", "share": 50}, "added_cations_1e14_per_cm2": {"C": 3.63, "Ca": 3.63}, "method": "Learned potentials made this structure. NEP89 quenched the two films, and PET-MAD relaxed them, and then, with every mass set to 25 u, melted the middle of the stack at 5000 K, held it at 3200 K for 4.5 ps, cooled it to 1400 K in 9 ps and then to 100 K, and relaxed it. r²SCAN at 500 eV (PAW, Γ point, dipole correction) then relaxed it for up to 12 steps, towards 0.12 eV/Å. Atoms tagged 0 stayed where the potentials put them, and those tagged 2 moved as one body. The undoped stacks' and crystalline oxides' values were calculated beforehand in the DFT code, with the same PAW files. A threshold shift is the vacuum step of a blank, which is the same stack with a layer of HfO₂, less this stack's. In trials with C alone, no chain of bonds joined the silica to the hafnia in 12 of 16 cells. The shift of such a cell is that of two separate faces with the oxide between them, and not of a bonded gate stack. About half of the carbon was free CO₂.", "check_against_measurements": "This method missed its check: for six elements, differences between mean shifts were 0.32 V off, where 0.25 was allowed and predicting no change gives 0.44. That supports a large change's direction, and not its size. The other quantities are unchecked. No measured shift was compared for C. No measured shift was compared for Ca.", "limits": "There is no silicon channel, gate metal or fixed charge, and the layer was put at the interface by hand. The potentials have no explicit long-range electrostatics. PET-MAD's energies favour large dipoles more than r²SCAN's do, so it probably exaggerates differences between layers. The slab's free faces can set its gap. The melt's height is fixed by an assumed volume for each oxide, which the added thickness mostly repeats.", "note": "This is one small glass. Its step scatters from glass to glass by 0.6 to 1.2 V, depending on the layer, so only the mean of many is a prediction. A state's shares are as the DFT code divides it among the atoms, and another division would give other shares.", "zero_of_the_shifts": "The blank only adds HfO₂ to HfO₂, which should shift nothing, yet its vacuum step lies 0.26 ± 0.05 V from that of the stack with no layer, for an unknown cause. So the zero of these shifts is unsure by about that much, and those from the blank were mostly more negative than the measured ones.", "threshold_shift_of_all_cells_V": {"mean": -0.777, "standard_error": 0.092, "cells": 124, "mean_from_the_stack_with_no_layer": -0.517}, "r2SCAN": {"vacuum_step_hafnia_less_silica_eV": -1.05, "slab_gap_eV": 4.225, "highest_filled_state_shares": {"Si": 0.0, "O": 0.95, "Hf": 0.05, "Ca": 0.0, "C": 0.0}, "lowest_empty_state_shares": {"Si": 0.0, "O": 0.39, "Hf": 0.55, "Ca": 0.01, "C": 0.05}, "threshold_shift_V": -0.643, "largest_force_left_eV_per_angstrom": 0.166, "dopants": {"C": {"effective_coordination_number": 2.49, "oxygen_bond_angstrom": 1.223, "share_of_its_oxygens_on_Si": 0.0, "share_of_its_oxygens_on_Hf": 0.5}, "Ca": {"effective_coordination_number": 5.56, "oxygen_bond_angstrom": 2.388, "share_of_its_oxygens_on_Si": 0.53, "share_of_its_oxygens_on_Hf": 0.42}}, "Si_O_Si_bridges": 43, "oxygens_on_one_Si": 10, "O_O_bonds": 0}, "structure_from_the_learned_potentials": {"cell_angstrom": [10.5, 10.5, 30.0], "elements": "Si O O O O O Si O O O O O Si Si O Si O O O Si O O O Si O Si Si Si O O Si Si O Si Si Si O O O Si Si O Si O O Si O O O O O Si O Si O O O O Si O Si O Si O O O O O O O O O O O O O O O Hf Hf O O O O O Hf Hf Hf Hf O O O O O O O Hf O Hf Hf O Hf O Hf Hf O O O O O Hf O O O O O O Hf O O O Hf O O Hf Hf O Hf O O Hf O Hf Hf O Hf O O O O O O Hf Hf O Ca O C Ca Ca O O O O O O O Ca O C O C C O", "tags": "11011111001111111000010010000111011000100000100000101010101000101110011111122212122121211121221121222221222111211212211212111112221221221112221111111111111111111111", "positions_angstrom": [[0.007, 2.985, 11.554], [0.898, 5.634, 12.938], [5.498, 1.942, 8.067], [6.005, 5.934, 13.794], [7.79, 3.112, 13.708], [3.485, 8.211, 9.947], [2.547, 6.922, 9.655], [4.156, 7.705, 14.754], [8.62, 5.064, 6.968], [3.021, 6.167, 8.274], [3.06, 2.729, 15.015], [9.317, 4.106, 11.383], [4.811, 8.549, 10.782], [6.586, 3.073, 12.644], [6.133, 0.853, 18.233], [5.222, 7.412, 13.614], [6.74, 4.222, 11.48], [2.45, 4.68, 6.065], [6.457, 4.384, 8.296], [3.416, 8.642, 6.529], [3.221, 0.674, 7.707], [8.114, 5.75, 9.626], [1.993, 8.897, 7.325], [6.089, 3.212, 7.245], [1.47, 10.35, 13.916], [8.752, 9.887, 7.59], [2.376, 6.126, 6.759], [6.188, 8.374, 8.08], [5.011, 3.895, 6.242], [3.937, 1.614, 10.177], [1.948, 4.96, 11.978], [4.658, 1.107, 11.534], [9.232, 0.253, 6.29], [8.071, 5.083, 11.098], [7.469, 6.708, 13.64], [0.744, 7.982, 7.851], [3.233, 3.182, 8.06], [9.786, 8.64, 7.762], [1.055, 7.529, 9.38], [7.53, 5.58, 8.084], [8.826, 3.444, 6.869], [0.48, 1.343, 7.908], [0.002, 1.269, 6.348], [3.533, 9.895, 5.498], [2.64, 5.955, 10.903], [3.462, 3.5, 6.461], [7.404, 2.807, 6.397], [4.726, 8.61, 7.462], [8.807, 0.345, 8.909], [3.287, 2.171, 5.554], [8.351, 6.341, 14.929], [3.953, 1.818, 8.609], [3.641, 1.56, 12.725], [2.821, 0.724, 6.101], [1.354, 3.721, 11.066], [9.991, 2.781, 5.941], [6.137, 1.726, 11.813], [9.069, 2.975, 8.411], [9.745, 9.715, 17.491], [6.768, 6.92, 7.661], [9.789, 1.638, 8.968], [0.836, 6.633, 6.921], [3.703, 2.976, 13.567], [7.237, 9.408, 7.416], [4.788, 10.016, 11.453], [10.219, 1.774, 10.507], [0.043, 2.545, 13.095], [3.229, 7.18, 5.848], [1.272, 0.677, 5.587], [8.228, 6.229, 12.29], [8.762, 8.781, 16.578], [6.053, 8.465, 9.717], [2.413, 5.389, 17.348], [9.41, 3.666, 18.309], [4.632, 5.118, 16.15], [10.09, 5.4, 24.453], [2.033, 5.406, 24.492], [7.601, 3.658, 22.684], [2.209, 1.79, 19.349], [0.885, 0.15, 24.072], [5.24, 2.348, 16.818], [10.128, 3.65, 22.495], [2.034, 8.899, 24.492], [2.71, 8.614, 17.211], [4.835, 5.412, 24.434], [7.842, 0.23, 20.119], [3.466, 8.905, 22.957], [9.784, 3.645, 20.335], [2.444, 5.412, 19.366], [1.186, 0.191, 19.687], [4.836, 1.911, 24.435], [0.088, 8.693, 18.5], [10.127, 7.152, 22.496], [4.876, 7.157, 22.475], [1.224, 3.682, 19.881], [8.88, 1.915, 20.793], [8.718, 5.408, 22.98], [1.293, 7.011, 19.856], [8.718, 1.908, 22.979], [0.886, 7.152, 24.074], [7.603, 7.16, 22.684], [6.126, 0.16, 24.067], [4.835, 8.909, 24.431], [2.138, 8.969, 19.113], [0.887, 3.651, 24.074], [2.347, 0.152, 22.674], [4.875, 3.655, 22.479], [8.023, 4.907, 17.1], [8.432, 7.031, 18.774], [6.168, 5.408, 20.297], [6.128, 3.659, 24.067], [0.148, 0.116, 16.492], [3.576, 8.878, 20.767], [7.275, 5.41, 24.497], [3.506, 0.185, 18.766], [2.35, 3.655, 22.677], [10.09, 8.908, 24.451], [3.432, 3.655, 16.824], [6.224, 1.563, 20.673], [2.037, 1.901, 24.492], [3.173, 4.268, 12.806], [6.128, 7.159, 24.064], [9.182, 5.451, 20.81], [3.718, 5.402, 20.907], [5.231, 7.146, 20.393], [7.838, 7.097, 16.933], [6.195, 9.142, 20.161], [3.467, 1.904, 22.96], [7.278, 1.911, 24.502], [7.6, 0.161, 22.685], [5.287, 3.599, 20.346], [7.275, 8.911, 24.498], [3.466, 5.407, 22.959], [4.802, 0.122, 20.308], [2.347, 7.155, 22.672], [8.718, 8.91, 22.978], [8.823, 9.032, 20.849], [8.62, 0.025, 13.31], [2.122, 2.179, 17.425], [4.874, 0.158, 22.478], [10.095, 1.902, 24.448], [10.126, 0.148, 22.493], [9.754, 7.404, 20.129], [4.011, 6.993, 16.718], [3.804, 3.698, 18.912], [9.681, 1.504, 14.872], [9.063, 8.978, 11.646], [1.575, 10.197, 12.76], [9.756, 4.666, 13.893], [2.413, 0.245, 16.263], [5.313, 3.26, 13.686], [5.937, 7.413, 17.026], [1.633, 10.035, 11.627], [6.378, 3.064, 18.58], [9.366, 3.471, 16.088], [8.784, 0.14, 18.439], [4.804, 7.549, 12.059], [6.491, 4.131, 15.459], [3.643, 1.914, 20.828], [8.823, 9.744, 12.466], [6.741, 8.18, 13.673], [8.951, 4.015, 17.171], [5.929, 2.054, 17.903], [3.936, 6.94, 18.876]]}, "structure_after_r2SCAN": {"cell_angstrom": [10.5, 10.5, 30.0], "elements": "Si O O O O O Si O O O O O Si Si O Si O O O Si O O O Si O Si Si Si O O Si Si O Si Si Si O O O Si Si O Si O O Si O O O O O Si O Si O O O O Si O Si O Si O O O O O O O O O O O O O O O Hf Hf O O O O O Hf Hf Hf Hf O O O O O O O Hf O Hf Hf O Hf O Hf Hf O O O O O Hf O O O O O O Hf O O O Hf O O Hf Hf O Hf O O Hf O Hf Hf O Hf O O O O O O Hf Hf O Ca O C Ca Ca O O O O O O O Ca O C O C C O", "tags": "11011111001111111000010010000111011000100000100000101010101000101110011111122212122121211121221121222221222111211212211212111112221221221112221111111111111111111111", "positions_angstrom": [[0.159, 2.962, 11.528], [1.226, 5.438, 13.064], [5.498, 1.942, 8.067], [6.302, 6.026, 13.746], [7.994, 2.97, 13.59], [3.505, 8.233, 9.936], [2.559, 6.951, 9.639], [4.367, 7.845, 14.528], [8.62, 5.064, 6.968], [3.021, 6.167, 8.274], [3.227, 2.951, 14.881], [9.543, 4.161, 11.329], [4.854, 8.538, 10.746], [6.771, 3.014, 12.562], [6.324, 1.105, 18.063], [5.455, 7.452, 13.454], [6.954, 4.195, 11.442], [2.45, 4.68, 6.065], [6.457, 4.384, 8.296], [3.416, 8.642, 6.529], [3.221, 0.674, 7.707], [8.198, 5.75, 9.579], [1.993, 8.897, 7.325], [6.089, 3.212, 7.245], [1.924, 10.181, 13.91], [8.752, 9.887, 7.59], [2.376, 6.126, 6.759], [6.188, 8.374, 8.08], [5.011, 3.895, 6.242], [3.986, 1.56, 10.171], [2.166, 4.877, 11.935], [4.763, 1.075, 11.504], [9.232, 0.253, 6.29], [8.255, 5.083, 11.046], [7.732, 6.848, 13.516], [0.744, 7.982, 7.851], [3.233, 3.182, 8.06], [9.786, 8.64, 7.762], [1.064, 7.546, 9.379], [7.53, 5.58, 8.084], [8.826, 3.444, 6.869], [0.48, 1.343, 7.908], [0.002, 1.269, 6.348], [3.533, 9.895, 5.498], [2.642, 5.99, 10.878], [3.462, 3.5, 6.461], [7.404, 2.807, 6.397], [4.726, 8.61, 7.462], [8.807, 0.345, 8.909], [3.287, 2.171, 5.554], [8.69, 6.632, 14.772], [3.953, 1.818, 8.609], [3.825, 1.565, 12.736], [2.821, 0.724, 6.101], [1.54, 3.638, 11.047], [9.991, 2.781, 5.941], [6.253, 1.701, 11.713], [9.069, 2.975, 8.411], [9.98, 10.052, 17.247], [6.768, 6.92, 7.661], [9.789, 1.638, 8.968], [0.836, 6.633, 6.921], [3.942, 3.034, 13.461], [7.237, 9.408, 7.416], [4.834, 9.975, 11.486], [10.264, 1.774, 10.491], [0.186, 2.532, 13.065], [3.229, 7.18, 5.848], [1.272, 0.677, 5.587], [8.458, 6.254, 12.196], [8.967, 9.166, 16.31], [6.092, 8.508, 9.693], [2.596, 5.744, 17.106], [9.662, 4.053, 18.079], [4.904, 5.373, 16.038], [10.367, 5.802, 24.186], [2.31, 5.808, 24.225], [7.878, 4.06, 22.417], [2.4, 2.123, 19.16], [1.162, 0.552, 23.806], [5.319, 2.488, 16.611], [10.404, 4.051, 22.228], [2.311, 9.301, 24.225], [2.985, 8.952, 16.983], [5.112, 5.814, 24.167], [8.11, 0.617, 19.875], [3.742, 9.306, 22.69], [10.047, 4.045, 20.105], [2.689, 5.777, 19.142], [1.41, 0.508, 19.488], [5.113, 2.313, 24.168], [0.324, 9.027, 18.239], [10.404, 7.554, 22.229], [5.153, 7.558, 22.208], [1.474, 4.066, 19.67], [9.142, 2.311, 20.523], [8.995, 5.809, 22.713], [1.541, 7.368, 19.609], [8.995, 2.309, 22.712], [1.162, 7.554, 23.807], [7.88, 7.561, 22.417], [6.403, 0.562, 23.8], [5.112, 9.311, 24.164], [2.387, 9.318, 18.869], [1.164, 4.053, 23.807], [2.624, 0.554, 22.407], [5.152, 4.057, 22.212], [8.19, 5.296, 16.97], [8.616, 7.479, 18.558], [6.427, 5.745, 20.012], [6.405, 4.06, 23.8], [0.393, 0.437, 16.255], [3.836, 9.257, 20.49], [7.552, 5.811, 24.23], [3.701, 0.568, 18.511], [2.627, 4.057, 22.41], [10.367, 9.31, 24.184], [3.581, 4.001, 16.635], [6.468, 1.986, 20.412], [2.314, 2.303, 24.225], [3.544, 4.258, 12.529], [6.405, 7.561, 23.797], [9.445, 5.851, 20.544], [3.984, 5.804, 20.655], [5.504, 7.495, 20.134], [8.055, 7.467, 16.711], [6.444, 9.515, 19.937], [3.744, 2.306, 22.693], [7.555, 2.313, 24.235], [7.876, 0.563, 22.418], [5.547, 3.936, 20.086], [7.552, 9.312, 24.231], [3.743, 5.808, 22.692], [5.057, 0.494, 20.026], [2.624, 7.556, 22.405], [8.994, 9.312, 22.711], [9.089, 9.432, 20.588], [9.058, -0.057, 12.918], [2.252, 2.561, 17.268], [5.151, 0.559, 22.211], [10.372, 2.303, 24.181], [10.403, 0.55, 22.226], [10.0, 7.795, 19.872], [4.238, 7.29, 16.512], [4.045, 4.075, 18.665], [9.571, 1.523, 14.699], [9.0, 8.977, 11.121], [1.821, 10.124, 12.749], [9.917, 4.708, 13.838], [2.667, 0.659, 16.084], [5.549, 3.273, 13.638], [6.162, 7.783, 16.763], [1.683, 10.037, 11.606], [6.59, 3.342, 18.204], [9.182, 3.615, 15.948], [9.033, 0.507, 18.183], [4.974, 7.438, 11.915], [6.696, 4.222, 15.424], [3.903, 2.3, 20.564], [9.016, 9.714, 12.006], [6.94, 8.282, 13.42], [9.028, 4.323, 17.012], [6.09, 2.288, 17.65], [4.194, 7.261, 18.631]]}, "run_times": ["melt and quench of 2 cells with the learned potential PET-MAD, 64 runs (164 atoms): 2,156 to 4,932 s each on 4 vCPUs (AMD EPYC, Intel Xeon).", "r²SCAN relaxation, 125 runs (164 atoms): 141 to 1,114 s each on 16 vCPUs (AMD EPYC, Intel Xeon).", "HSE06 single point, 4 runs (164 atoms): 451 to 696 s each on 16 vCPUs (AMD EPYC)."]}